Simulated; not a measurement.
{"formula": "Cs2MgSn3Se8", "space_group": "P2_12_12_1", "property": "the band gap in LAK, TASK, mTASK or HLE17, semilocal stand-ins for a hybrid", "method": {"name": "a meta-GGA made for gaps, starting from the crystal as relaxed in r²SCAN+rVV10", "program": "VASP 6.6.1", "settings": {"functional": "LAK"}, "run_in": "LAK", "in_general": "Each meta-GGA is self-consistent on the ground state's structure and magnetic order, without spin–orbit coupling. Against measured gaps, our mean signed errors for s–p semiconductors and for insulators over 4.5 eV were: TASK +0.1 and −0.5 eV, mTASK +0.4 and +0.5, LAK −0.2 and −2.4, HLE17 −0.3 and −1.7, and r²SCAN −0.6 and −2.5. All were low for oxides with empty d shells, and TASK averaged −0.7 in oxides and fluorides. VASP gives the levels, and our own scripts find the band edges. Any check in GPAW calls Libxc through a wrapper of our own for LAK and HLE17, and makes some of its PAW files afresh."}, "structure": {"cell": {"a": 7.93, "b": 12.675, "c": 18.502}, "sites": [["Cs", "4a", 0.2426, 0.1835, 0.1545], ["Cs", "4a", 0.2483, 0.8753, 0.0524], ["Mg", "4a", 0.0171, 0.998, 0.3459], ["Sn", "4a", 0.0043, 0.4822, 0.6525], ["Sn", "4a", 0.232, 0.4289, 0.9848], ["Sn", "4a", 0.2392, 0.4443, 0.3209], ["Se", "4a", 0.0104, 0.1166, 0.9529], ["Se", "4a", 0.0144, 0.1114, 0.739], ["Se", "4a", 0.0268, 0.8791, 0.2329], ["Se", "4a", 0.035, 0.8737, 0.4564], ["Se", "4a", 0.2338, 0.6254, 0.1571], ["Se", "4a", 0.2379, 0.6258, 0.9519], ["Se", "4a", 0.2466, 0.8637, 0.85], ["Se", "4a", 0.2483, 0.6416, 0.3548]], "relaxed_in": "r²SCAN+rVV10", "starting_structure": "a measured one from the Crystallography Open Database"}, "values": {"band_gap_in_LAK_in_eV": 1.96, "excess_of_the_least_direct_gap_over_the_band_gap_in_LAK_in_eV": 0}, "notes_on_the_results": {"notes": ["Band gap in LAK, by VASP, on the structure that r²SCAN+rVV10 gave: 1.96 eV, direct, at Γ.", "Band gap in r²SCAN+rVV10 itself, by our DFT code in the ground state: 1.65 eV, direct, at Γ."]}, "run_times": {"this_calculation": ["VASP, LAK ground state and band-edge search (56 atoms, 6 k-points): 66 min on 60 vCPUs (AMD EPYC)."]}}